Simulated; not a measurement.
{"material": "P4/nmm InBi(001) on P6₃/mmc Ti₂AlC(0001)", "family": "joints between two conductors", "design": {"substrate": "Ti2AlC", "film": "InBi", "fit": 1}, "method": "One abrupt interface between two stoichiometric slabs in vacuum, at 0 K, with the film strained to the substrate. Indices are on the axes of each space group's standard setting. Each crystal was relaxed beforehand in r²SCAN+rVV10 in VASP. The learned potential PET-MAD ranked its faces and endings, and with D3 chose the arrangement, and but for magnetic metals and some other magnets set the film's thinning and inner displacements and each slab's far face, which DFT holds as they are. r²SCAN+rVV10 in our DFT code (PAW, 480 eV, dipole correction) relaxed up to 6 Å on each side of the interface, and the same atoms of each slab alone, for up to three pairs of endings. The values are those of the pair with the highest work of separation less the cost of its two cuts, which is the potential's less what the bare slabs gain in DFT.", "check_against_measurements": {"summary": "The works were compared with published values for 30 pairs. The 6 pairs of solid elements, whose values rest on estimated surface energies, were 0.27 J/m² off (root mean square), but the 24 of a metal on a carbide, nitride or boride, mostly measured as liquid drops and then raised by 28% (the median by which the solid metals' calculated surface energies exceed their liquids' measured surface tensions), were 1.3 J/m² too high on average, and their differences hardly beat predicting none (1.15 against 1.26 J/m²). The work functions of 41 faces, nearly all of elements, were 0.31 eV off, and 0.11 eV too low on average. Works between other compounds, and the distance, are unchecked. About a fifth of the library was added after this comparison: most of its magnets, ordered alloys and semimetals, every crystal of over 24 atoms, and those with Pr, Nd or a noble gas.", "properties": {"work of separation": {"bar": "missed, with an error in a change of 1.18 J/m², against a bar of 0.45 and 1.44 for predicting no change", "least_change_taken_as_resolved": "1.45 J/m²"}, "contact potential": {"bar": "missed, with an error in a change of 0.41 eV, against a bar of 0.30 and 0.82 for predicting no change", "least_change_taken_as_resolved": "0.45 eV"}}}, "warnings": ["Nothing tests how far the two crystals would react in time, or whether this interface could be grown. Other faces, endings or oxygen contents can give very different values."], "caution": "Some of these results are doubtful; see the notes after them.", "substrate": {"formula": "Ti2AlC", "space_group": "P6_3/mmc", "lattice_lengths_A": [3.052, 3.052, 13.682], "face": "(0001)", "cells_in_the_ending": 1, "outer_planes_before_relaxing": "Ti, C at 1.1 Å, Ti at 2.3 Å", "on_the_relaxed_bare_face": "each element's outermost atom lies at a depth of 0.0 Å for Ti, 1.1 Å for C and 4.6 Å for Al", "bare_work_function_eV": 4.82}, "film": {"formula": "InBi", "space_group": "P4/nmm", "lattice_lengths_A": [4.867, 4.867, 5.165], "face": "(001)", "cells_in_the_ending": 1, "outer_planes_before_relaxing": "Bi, In₂ at 1.9 Å", "on_the_relaxed_bare_face": "each element's outermost atom lies at a depth of 0.0 Å for Bi and 1.8 Å for In", "note": "The lattice lengths are the unstrained crystal's, and the bare levels the strained film's.", "bare_work_function_eV": 4.54}, "fit": "5 cells of InBi(001) on 15 of Ti₂AlC(0001), with [2-10] along [7-5-20], in 121.0 Å² and 180 atoms; the film is strained by +3.0% and −0.9% in the plane and −2.5% along its normal", "values": {"work_of_separation_J_per_m2": 2.74, "shortest_distance_across_A": 2.83, "contact_potential_eV": -0.28}, "standard_errors": {}, "definitions": {"work_of_separation_J_per_m2": "The energy to part the interface into two relaxed slabs, with the film still strained.", "shortest_distance_across_A": "The shortest distance between an atom of the substrate and one of the film.", "contact_potential_eV": "The film's work function less the substrate's, on the bare faces that join."}, "search": ["the learned potential PET-MAD, with D3's dispersion, relaxed 32 placings of 2 pairs of endings, and has a work of separation of 2.85 J/m² for this one", "Ti₂AlC ends, before relaxing and in one cell of its face, in Ti, C at 1.1 Å, Ti at 2.3 Å", "InBi ends, before relaxing and in one cell of its face, in Bi, In₂ at 1.9 Å"], "other_endings": [], "bonding": "shortest distance across 2.83 Å (Bi–Ti, the film's atom first); contacts within 1.17 times their covalent radii and 0.7 Å of both atoms' shortest: Bi–Ti 12.4 per nm² at 2.83–3.16 Å, In–Ti 14.9 per nm² at 2.86–3.50 Å", "structure": {"cell_A": [[-3.052, 10.572, 0.0], [-10.682, -2.643, 0.0], [0.0, 0.0, 40.32]], "symbols": "Al Ti C Ti Al Ti C Ti Al Ti C Ti Al Ti C Ti Al Ti C Ti Al Ti C Ti Al Ti C Ti Al Ti C Ti Al Ti C Ti Al Ti C Ti Al Ti C Ti Al Ti C Ti Al Ti C Ti Al Ti C Ti Al Ti C Ti Al Ti C Ti Al Ti C Ti Al Ti C Ti Al Ti C Ti Al Ti C Ti Al Ti C Ti Al Ti C Ti Al Ti C Ti Al Ti C Ti Al Ti C Ti Al Ti C Ti Al Ti C Ti Al Ti C Ti Al Ti C Ti Al Ti C Ti Bi In In Bi Bi In In Bi Bi In In Bi Bi In In Bi Bi In In Bi Bi In In Bi Bi In In Bi Bi In In Bi Bi In In Bi Bi In In Bi Bi In In Bi Bi In In Bi Bi In In Bi Bi In In Bi Bi In In Bi", "substrate_atoms": 120, "positions_from_the_learned_potential_A": [[-9.15, 1.76, 6.6], [-7.63, 0.88, 8.84], [-9.15, -0.0, 10.0], [-9.15, 1.76, 11.14], [-7.63, 0.88, 13.39], [-9.16, 1.77, 15.62], [-9.15, 0.0, 16.75], [-7.63, 0.88, 17.88], [-10.68, 4.4, 6.6], [-9.15, 3.52, 8.84], [-10.68, 2.64, 10.0], [-10.68, 4.4, 11.14], [-9.16, 3.52, 13.39], [-10.68, 4.41, 15.67], [-10.68, 2.64, 16.8], [-9.15, 3.49, 17.95], [-12.2, 7.05, 6.6], [-10.68, 6.17, 8.84], [-12.21, 5.29, 10.0], [-12.21, 7.05, 11.14], [-10.68, 6.17, 13.39], [-12.19, 7.04, 15.67], [-12.21, 5.28, 16.84], [-10.69, 6.19, 17.98], [-6.1, 1.76, 6.6], [-4.58, 0.88, 8.84], [-6.1, -0.0, 10.0], [-6.1, 1.76, 11.14], [-4.58, 0.88, 13.39], [-6.1, 1.77, 15.63], [-6.09, -0.0, 16.76], [-4.55, 0.88, 17.89], [-7.62, 4.4, 6.6], [-6.1, 3.52, 8.84], [-7.63, 2.64, 10.0], [-7.63, 4.4, 11.14], [-6.1, 3.52, 13.39], [-7.64, 4.41, 15.67], [-7.63, 2.64, 16.79], [-6.09, 3.51, 17.92], [-9.15, 7.05, 6.6], [-7.63, 6.17, 8.84], [-9.15, 5.29, 10.0], [-9.15, 7.05, 11.14], [-7.63, 6.17, 13.39], [-9.17, 7.04, 15.68], [-9.16, 5.28, 16.84], [-7.64, 6.18, 17.97], [-7.62, -0.88, 6.6], [-9.15, 8.81, 8.84], [-10.68, 7.93, 10.0], [-7.63, -0.88, 11.14], [-9.16, 8.81, 13.39], [-7.62, -0.89, 15.65], [-10.68, 7.94, 16.84], [-9.14, 8.84, 17.96], [-3.05, 1.76, 6.6], [-1.52, 0.88, 8.84], [-3.05, -0.0, 10.0], [-3.05, 1.76, 11.14], [-1.53, 0.88, 13.39], [-3.05, 1.76, 15.61], [-3.04, -0.0, 16.72], [-1.53, 0.89, 17.91], [-4.57, 4.4, 6.6], [-3.05, 3.52, 8.84], [-4.58, 2.64, 10.0], [-4.58, 4.4, 11.14], [-3.05, 3.52, 13.39], [-4.58, 4.41, 15.65], [-4.57, 2.64, 16.77], [-3.03, 3.5, 17.89], [-6.1, 7.05, 6.6], [-4.58, 6.17, 8.84], [-6.1, 5.29, 10.0], [-6.1, 7.05, 11.14], [-4.58, 6.17, 13.39], [-6.11, 7.03, 15.66], [-6.11, 5.28, 16.84], [-4.56, 6.14, 17.97], [-4.57, -0.88, 6.6], [-6.1, 8.81, 8.84], [-7.63, 7.93, 10.0], [-4.58, -0.88, 11.14], [-6.1, 8.81, 13.39], [-4.58, -0.9, 15.63], [-7.64, 7.93, 16.81], [-6.09, 8.82, 17.86], [-10.68, -0.88, 6.6], [-9.15, -1.76, 8.84], [-13.73, 7.93, 10.0], [-10.68, -0.88, 11.14], [-9.16, -1.76, 13.39], [-10.67, -0.9, 15.62], [-13.73, 7.92, 16.79], [-9.18, -1.74, 17.91], [-1.52, 4.4, 6.6], [-10.68, 0.88, 8.84], [-1.52, 2.64, 10.0], [-1.52, 4.4, 11.14], [-10.68, 0.88, 13.39], [-1.52, 4.41, 15.63], [-1.52, 2.63, 16.73], [-10.68, 0.86, 17.88], [-3.05, 7.05, 6.6], [-12.21, 3.52, 8.84], [-3.05, 5.29, 10.0], [-3.05, 7.05, 11.14], [-12.21, 3.52, 13.39], [-3.05, 7.04, 15.66], [-3.05, 5.27, 16.81], [-12.21, 3.5, 17.94], [-4.57, 9.69, 6.6], [-3.05, 8.81, 8.84], [-4.58, 7.93, 10.0], [-4.58, 9.69, 11.14], [-3.05, 8.81, 13.39], [-4.56, 9.68, 15.63], [-4.57, 7.91, 16.8], [-3.06, 8.8, 17.95], [-8.81, 4.89, 33.72], [-10.63, 3.29, 31.92], [-7.13, 3.03, 32.0], [-8.95, 1.43, 30.1], [-8.8, 4.87, 28.84], [-10.63, 3.29, 26.93], [-7.12, 3.02, 27.0], [-8.95, 1.44, 25.09], [-8.98, 5.09, 22.7], [-10.7, 4.36, 20.34], [-7.53, 4.25, 20.34], [-9.12, 1.41, 20.3], [-5.14, 8.06, 33.72], [-6.96, 6.46, 31.92], [-3.47, 6.2, 32.0], [-5.28, 4.61, 30.1], [-5.14, 8.05, 28.84], [-6.97, 6.46, 26.93], [-3.46, 6.19, 27.0], [-5.29, 4.61, 25.09], [-5.07, 7.33, 22.95], [-6.19, 7.25, 20.28], [-3.1, 7.04, 20.49], [-4.5, 4.08, 20.31], [-5.45, 1.19, 33.72], [-7.27, -0.41, 31.92], [-3.77, -0.67, 32.0], [-8.64, 8.31, 30.1], [-5.44, 1.17, 28.84], [-7.28, -0.41, 26.93], [-3.77, -0.68, 27.0], [-8.65, 8.31, 25.09], [-5.85, 1.41, 23.16], [-6.05, 0.8, 20.32], [-3.7, -0.72, 23.18], [-3.02, -0.18, 20.22], [-1.79, 4.36, 33.72], [-3.61, 2.76, 31.92], [-10.79, -0.14, 32.0], [-1.93, 0.91, 30.1], [-1.78, 4.35, 28.84], [-3.61, 2.76, 26.93], [-10.79, -0.15, 27.0], [-1.93, 0.91, 25.09], [-12.01, 3.1, 22.73], [-3.16, 3.22, 23.17], [-10.21, -0.5, 22.98], [-1.39, 2.72, 20.32], [-9.11, -1.99, 33.72], [-3.3, 9.63, 31.92], [-10.48, 6.73, 32.0], [-12.3, 5.13, 30.1], [-9.11, -2.0, 28.84], [-3.31, 9.63, 26.93], [-10.48, 6.72, 27.0], [-12.31, 5.14, 25.09], [-7.15, -1.37, 22.49], [-3.08, 9.64, 23.14], [-9.23, 7.17, 20.47], [-12.49, 7.39, 20.3]], "relaxed_positions_A": [[-9.15, 1.76, 6.6], [-7.63, 0.88, 8.84], [-9.15, -0.0, 10.0], [-9.15, 1.76, 11.14], [-7.63, 0.88, 13.39], [-9.16, 1.78, 15.64], [-9.16, 0.01, 16.78], [-7.63, 0.88, 17.89], [-10.68, 4.4, 6.6], [-9.15, 3.52, 8.84], [-10.68, 2.64, 10.0], [-10.68, 4.4, 11.14], [-9.16, 3.52, 13.39], [-10.68, 4.42, 15.68], [-10.69, 2.64, 16.81], [-9.16, 3.51, 17.95], [-12.2, 7.05, 6.6], [-10.68, 6.17, 8.84], [-12.21, 5.29, 10.0], [-12.21, 7.05, 11.14], [-10.68, 6.17, 13.39], [-12.2, 7.04, 15.68], [-12.21, 5.28, 16.86], [-10.69, 6.18, 17.98], [-6.1, 1.76, 6.6], [-4.58, 0.88, 8.84], [-6.1, -0.0, 10.0], [-6.1, 1.76, 11.14], [-4.58, 0.88, 13.39], [-6.1, 1.77, 15.64], [-6.09, -0.0, 16.78], [-4.56, 0.87, 17.89], [-7.62, 4.4, 6.6], [-6.1, 3.52, 8.84], [-7.63, 2.64, 10.0], [-7.63, 4.4, 11.14], [-6.1, 3.52, 13.39], [-7.64, 4.42, 15.68], [-7.64, 2.64, 16.81], [-6.1, 3.5, 17.95], [-9.15, 7.05, 6.6], [-7.63, 6.17, 8.84], [-9.15, 5.29, 10.0], [-9.15, 7.05, 11.14], [-7.63, 6.17, 13.39], [-9.17, 7.04, 15.68], [-9.16, 5.29, 16.85], [-7.64, 6.18, 17.97], [-7.62, -0.88, 6.6], [-9.15, 8.81, 8.84], [-10.68, 7.93, 10.0], [-7.63, -0.88, 11.14], [-9.16, 8.81, 13.39], [-7.63, -0.89, 15.66], [-10.68, 7.95, 16.86], [-9.14, 8.84, 17.95], [-3.05, 1.76, 6.6], [-1.52, 0.88, 8.84], [-3.05, -0.0, 10.0], [-3.05, 1.76, 11.14], [-1.53, 0.88, 13.39], [-3.06, 1.76, 15.62], [-3.04, -0.0, 16.75], [-1.54, 0.88, 17.9], [-4.57, 4.4, 6.6], [-3.05, 3.52, 8.84], [-4.58, 2.64, 10.0], [-4.58, 4.4, 11.14], [-3.05, 3.52, 13.39], [-4.59, 4.41, 15.66], [-4.58, 2.64, 16.8], [-3.04, 3.5, 17.9], [-6.1, 7.05, 6.6], [-4.58, 6.17, 8.84], [-6.1, 5.29, 10.0], [-6.1, 7.05, 11.14], [-4.58, 6.17, 13.39], [-6.11, 7.03, 15.67], [-6.11, 5.28, 16.86], [-4.57, 6.15, 17.97], [-4.57, -0.88, 6.6], [-6.1, 8.81, 8.84], [-7.63, 7.93, 10.0], [-4.58, -0.88, 11.14], [-6.1, 8.81, 13.39], [-4.58, -0.89, 15.64], [-7.64, 7.93, 16.83], [-6.09, 8.81, 17.88], [-10.68, -0.88, 6.6], [-9.15, -1.76, 8.84], [-13.73, 7.93, 10.0], [-10.68, -0.88, 11.14], [-9.16, -1.76, 13.39], [-10.67, -0.89, 15.64], [-13.72, 7.92, 16.83], [-9.18, -1.73, 17.94], [-1.52, 4.4, 6.6], [-10.68, 0.88, 8.84], [-1.52, 2.64, 10.0], [-1.52, 4.4, 11.14], [-10.68, 0.88, 13.39], [-1.53, 4.41, 15.65], [-1.52, 2.63, 16.75], [-10.68, 0.87, 17.89], [-3.05, 7.05, 6.6], [-12.21, 3.52, 8.84], [-3.05, 5.29, 10.0], [-3.05, 7.05, 11.14], [-12.21, 3.52, 13.39], [-3.05, 7.04, 15.67], [-3.05, 5.28, 16.83], [-12.21, 3.51, 17.94], [-4.57, 9.69, 6.6], [-3.05, 8.81, 8.84], [-4.58, 7.93, 10.0], [-4.58, 9.69, 11.14], [-3.05, 8.81, 13.39], [-4.56, 9.68, 15.64], [-4.58, 7.91, 16.82], [-3.07, 8.79, 17.95], [-8.86, 4.97, 33.83], [-10.68, 3.37, 32.03], [-7.18, 3.12, 32.11], [-9.0, 1.52, 30.21], [-8.86, 4.96, 28.95], [-10.69, 3.37, 27.05], [-7.18, 3.11, 27.11], [-9.01, 1.52, 25.21], [-8.95, 5.17, 22.74], [-10.66, 4.37, 20.35], [-7.54, 4.27, 20.36], [-9.14, 1.45, 20.31], [-5.2, 8.14, 33.83], [-7.02, 6.55, 32.03], [-3.52, 6.29, 32.11], [-5.34, 4.69, 30.21], [-5.2, 8.13, 28.95], [-7.03, 6.54, 27.05], [-3.52, 6.28, 27.11], [-5.35, 4.69, 25.21], [-5.06, 7.44, 23.05], [-6.14, 7.22, 20.32], [-3.09, 7.05, 20.46], [-4.51, 4.09, 20.33], [-5.51, 1.27, 33.83], [-7.33, -0.33, 32.03], [-3.83, -0.58, 32.11], [-8.7, 8.39, 30.21], [-5.5, 1.26, 28.95], [-7.33, -0.33, 27.05], [-3.83, -0.59, 27.11], [-8.7, 8.39, 25.21], [-5.91, 1.32, 23.18], [-6.09, 0.86, 20.31], [-3.72, -0.69, 23.25], [-3.01, -0.17, 20.24], [-1.84, 4.44, 33.83], [-3.66, 2.85, 32.03], [-10.85, -0.06, 32.11], [-1.98, 0.99, 30.21], [-1.84, 4.43, 28.95], [-3.67, 2.84, 27.05], [-10.84, -0.06, 27.11], [-1.99, 0.99, 25.21], [-12.09, 3.2, 22.74], [-3.21, 3.29, 23.17], [-10.26, -0.34, 23.02], [-1.39, 2.65, 20.29], [-9.17, -1.9, 33.83], [-3.36, 9.72, 32.03], [-10.54, 6.82, 32.11], [-12.36, 5.22, 30.21], [-9.16, -1.91, 28.95], [-3.37, 9.72, 27.05], [-10.54, 6.81, 27.11], [-12.37, 5.22, 25.21], [-7.29, -1.42, 22.52], [-3.09, 9.81, 23.17], [-9.22, 7.21, 20.47], [-12.5, 7.31, 20.31]], "largest_force_eV_per_A": 0.053}, "notes_on_the_results": {"warnings": ["The joined cell has rearranged, moving an atom of Bi in InBi by 3.3 Å, and another search could end elsewhere.", "The crystals have begun to react or mix, and the values include that. These atoms have lost at least half of their shortest bonds to their own crystal, and are bonded to the other: 1 Bi of InBi (from In to Ti).", "The calculated cell of InBi differs in shape from its measured one by over 5%, so the fit and the strains may not be the real crystal's.", "In the joined cell, through much of the slab of InBi, some distances between neighbours have changed by about 0.8 Å beyond any strain, so it may no longer have the structure that is named."]}, "run_times": ["structure search with the learned potential PET-MAD and D3 (180 atoms): 266 s on 16 vCPUs (Intel Xeon).", "r²SCAN+rVV10 relaxation of a slab in our DFT code, 3 runs (60 to 180 atoms): 106 to 798 s each on 16 vCPUs (Intel Xeon).", "r²SCAN+rVV10 single point of a slab in our DFT code (180 atoms): 410 s on 60 vCPUs (Intel Xeon).", "r²SCAN+rVV10 single point of a slab in our DFT code, 2 runs (60 to 120 atoms): 175 to 402 s each on 16 vCPUs (Intel Xeon)."]}